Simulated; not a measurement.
{"formula": "Fr3HI2", "space_group": "P-3m1", "property": "electric field gradients and quadrupole couplings", "method": {"name": "r²SCAN+rVV10", "program": "dft", "known_error": "In our tests on 74 crystals, 83 quadrupole couplings of various elements lay typically 10% from the measured ones, and within 25% four times in five, though small ones can be far off."}, "notes": ["The gradients are for atoms at rest. Vzz is the tensor's principal value of largest size. A coupling is the size of eQVzz/h, for the isotope's tabulated quadrupole moment Q (Stone, IAEA, INDC(NDS)-0833, 2021). A site's number counts its element's sites in the structure's order.", "Spin–orbit coupling is left out, which can move the gradients at and beside I. In our tests it moved some heavy elements' by next to nothing, and Bi's in Bi₂Se₃ by over half.", "We haven't compared a gradient at Fr1 and Fr2 with measurement, so the known error doesn't cover it.", "Our tests had no ²H.", "The remaining notes are on the crystal's structure and ground state.", "Nearly all the compounds of Fr from which the hull is built are copies of like elements' compounds, so a missing competing phase is likelier than usual.", "The gap in r²SCAN+rVV10 is typically 20 to 30% too narrow, by our tests."], "values": {"sites": {"Fr1": {"Vzz_1e21_V_per_m2": -11.1, "asymmetry": 0.0}, "Fr2": {"Vzz_1e21_V_per_m2": 6.05, "asymmetry": 0.0}, "H": {"Vzz_1e21_V_per_m2": -0.029, "asymmetry": 0.0, "isotope": "2H", "quadrupole_coupling_size_MHz": 0.002, "highest_NQR_line_MHz": 0.0015}, "I": {"Vzz_1e21_V_per_m2": 3.54, "asymmetry": 0.0, "Vzz_axis": "along c", "isotope": "127I", "quadrupole_coupling_size_MHz": 58.9, "highest_NQR_line_MHz": 17.7}}}, "structure": {"cell": {"a": 5.152, "c": 13.04}, "sites": [["Fr", "1a", 0, 0, 0], ["Fr", "2d", "1/3", "2/3", 0.3781], ["H", "1b", 0, 0, 0.5], ["I", "2d", "1/3", "2/3", 0.8106]], "relaxed_in": "r²SCAN+rVV10", "starting_structure": "a guess, made by putting other elements into another crystal's structure, with its cell estimated from like compounds, by learned potentials and a fit to DFT's volumes"}, "ground_state": {"method": "r²SCAN+rVV10", "program": "dft", "energy_above_hull_meV_per_atom": 64, "magnetic_order": "none"}, "notes_on_the_results": {"notes": ["By Löwdin's projections, I's p orbital along the axis of Vzz holds 1.90 electrons, and the two across it 1.92 each on average. These counts move charge from anions to cations, so they compare only between sites with like neighbours, and to about 0.03 electron. In our tests an imbalance of under 0.2 electron followed the gradient poorly."]}, "run_times": {"this_property": ["r²SCAN+rVV10 single point with electric field gradients (6 atoms, 144 k-points): 28 s on 4 vCPUs (Intel Xeon).", "r²SCAN+rVV10 single point (6 atoms, 144 k-points): 30 s on 4 vCPUs (Intel Xeon).", "Together these used 3.9 vCPU-minutes."]}}